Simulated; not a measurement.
{"formula": "IrPtZn4Si2", "space_group": "P-6m2", "property": "Bader charges", "method": {"name": "r²SCAN, with Bader's analysis of the density", "program": "our DFT code", "known_error": "In our tests on over 100 crystals, our DFT code's and VASP's mean charges of an element differed by 0.01 e in the median, and by about 0.3 e at most, in perchlorates, where our DFT code's match a calculation with all the electrons."}, "notes": ["Sites are numbered by element in the order of the structure's list, and are given only where an element's atoms differ by 0.05 e or more.", "A Bader charge is not an oxidation state: in a salt it's usually smaller, and in an alloy it also counts how the atoms share the space.", "Our own script averages the atoms' charges, and gives any maximum of the density on a bond between two like atoms of a non-metal or metalloid to those atoms.", "Electrons between the atoms, as in an electride, count as an atom's unless the density has a maximum there.", "The values leave out spin–orbit coupling."], "structure": {"cell": {"a": 4.104, "c": 8.134}, "sites": [["Ir", "1a", 0, 0, 0], ["Pt", "1d", "1/3", "2/3", 0.5], ["Zn", "2g", 0, 0, 0.3226], ["Zn", "2h", "1/3", "2/3", 0.1689], ["Si", "1e", "2/3", "1/3", 0], ["Si", "1f", "2/3", "1/3", 0.5]], "relaxed_in": "r²SCAN", "starting_structure": "a calculated one from the Open Quantum Materials Database"}, "values": {"mean_charges_e": {"Ir": -2.09, "Pt": -1.97, "Zn": 0.5, "Si": 1.04}, "charges_of_unlike_sites_e": {"Si1": 1.11, "Si2": 0.97}, "mean_basin_volumes_Å3": {"Ir": 22.5, "Pt": 22.6, "Zn": 12.3, "Si": 12.2}}, "ground_state": {"method": "r²SCAN", "program": "our DFT code", "energy_above_hull_meV_per_atom": 34, "magnetic_order": "none"}, "run_times": {"this_property": ["Our DFT code, r²SCAN single point with Bader charges (8 atoms, 864 k-points): 34 s on 4 vCPUs (AMD EPYC)."]}}